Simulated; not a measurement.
{"material": "AgTaO₃/KTaO₃ on KTaO₃(001)", "family": "junctions of perovskite oxides", "design": {"substrate": "KTaO3", "face": "001", "first": "AgTaO3", "second": "KTaO3"}, "junction": "AgTaO₃/KTaO₃ on KTaO₃(001)", "structure": "perovskite", "substrate": "KTaO₃", "face": "(001)", "method": {"program": "dft", "version": "0.2.0 for most permittivities and relaxations of superlattices", "settings": "PAW at 520 eV. Each layer is relaxed in r²SCAN as a strained bulk crystal. Its band edges are those of a dielectric-dependent hybrid, which is PBE0 with its share of exact exchange set once to the inverse of the layer's electronic permittivity in r²SCAN. r²SCAN adds the shifts from a finer k-mesh and from spin–orbit coupling. The potentials at the atoms of an r²SCAN superlattice line up the two layers, whose middles are held while the interfaces relax, and the barriers are the mean of its two interfaces'."}, "check_against_measurements": {"summary": "The barrier for holes was compared with five measured junctions (Schafranek et al., 2011; Treske et al., 2015; Baniecki et al., 2017; Kim et al., 2019; Hoffmann et al., 2026), which are too few for a verdict. Two of the five are photoemission values that their authors think 0.3 and 0.4 eV too small, and two more junctions were left out since laboratories disagree. Its mean error was 0.58 eV in a value, more than the measured values' mean size of 0.34 eV, and 0.43 eV in a change between two junctions, which beats predicting no change (0.73 eV) only through one of the five. Two barriers calculated as 1.1 eV were measured as 0.16 and 0.30 eV, and one calculated as −0.54 eV as 0.15 eV. HSE06, which hadn't been chosen beforehand, did better on the same five, with 0.37 eV in a value and 0.16 eV in a change. The barrier for electrons did worse than predicting no change, with a mean error of 1.2 eV on six junctions, whose values were derived from valence offsets and gaps, or from tunnelling fits that their authors call underestimates (Kim et al., 2017 and 2019; Cho et al., 2021). Alloys and the gaps are unchecked.", "properties": {"barrier for holes": {"bar": "missed, with too few cases, an error in a change of 0.43 eV, against a bar of 0.35 and 0.73 for predicting no change, and an error in a value of 0.58 eV, against a bar of 0.17", "least_change_taken_as_resolved": "0.75 eV"}}, "failed": {"barrier for electrons": "an error in a change of 0.83 eV, against a bar of 0.13 and 0.27 for predicting no change"}}, "warnings": "An alloy is one small ordered cell, the interfaces are undoped, and the atoms don't vibrate. Whether a layer could be grown, or would relax its strain, separate or take another structure, is untested. Each bulk layer keeps a centre of inversion, so a ferroelectric is calculated unpolarised. The superlattice's free planes can polarise. In five junctions with a titanate, barring their moves in the plane changed the r²SCAN line-up by up to 0.05 eV. Relaxed in the DFT code's r²SCAN, eleven alloys' lattice constants lay from 0.1% below to 0.8% above the interpolated ones, so an alloy's strains can be out by that much. Two B cations in equal amounts are in rock-salt order, whose gap may be far from a random alloy's. The layers share an AO plane at one interface and a BO₂ plane at the other, and the barriers are the mean of the two. Those planes leave no charge even where the cations' valences differ, so any electron gas is left out.", "definitions": "The barrier for electrons is the second layer's conduction edge less the first's, and that for holes is the first's valence edge less the second's. Of the four methods, the last is the result, and the only one that the check against measurements speaks of. The substrate only sets the lattice in the plane. Strain is positive under tension, against a lattice that in an alloy is interpolated linearly between calculated ones.", "barriers_from_the_first_layer_into_the_second_eV": {"r²SCAN": {"electrons": -0.081, "holes": 0.466}, "HSE06": {"electrons": -0.115, "holes": 0.396}, "dielectric-dependent hybrid": {"electrons": -0.019, "holes": 0.606}, "that hybrid with spin–orbit coupling": {"electrons": -0.149, "holes": 0.693}}, "calculated_alignment": "staggered (type II)", "layers": [{"material": "AgTaO₃", "is_an_ordered_model_of_an_alloy": false, "strains_along_the_cell_vectors_in_the_plane_percent": [1.6, 1.6], "principal_strains_in_the_plane_percent": [1.6, 1.6], "strain_along_the_growth_percent": -0.91, "mean_bonds_A": {"Ta–O": 2.0}, "mean_B_O_B_angles_degrees": {"in the plane": 165.8, "across the plane": 158.8}, "electronic_permittivity_r2scan": 5.93, "share_of_exact_exchange": 0.169, "orbitals_of_the_edges_r2scan": {"valence": {"O 2p": 0.604, "Ag 4d": 0.396}, "conduction": {"Ta 5d": 0.999}}, "gap_eV": {"r²SCAN": 2.241, "HSE06": 3.298, "dielectric-dependent hybrid": 3.335, "that hybrid with spin–orbit coupling": 3.232}, "structure_before_relaxing_A": {"symbols": ["O", "O", "O", "O", "O", "O", "O", "O", "O", "O", "O", "O", "Ta", "Ta", "Ta", "Ta", "Ag", "Ag", "Ag", "Ag"], "cell": [[5.643, 0.0, 0.0], [0.0, 5.643, 0.0], [0.0, 0.0, 7.779441]], "positions": [[1.269675, 1.551825, -0.194499], [4.091175, 1.269675, 0.194499], [1.551825, 4.373325, -0.194499], [4.373325, 4.091175, 0.194499], [0.282131, 0.0, 1.94486], [2.539369, 2.8215, 1.94486], [1.269675, 1.551825, 4.08422], [4.091175, 1.269675, 3.695221], [1.551825, 4.373325, 4.08422], [4.373325, 4.091175, 3.695221], [-0.282131, 0.0, 5.834581], [3.103631, 2.8215, 5.834581], [0.0, 0.0, 0.0], [2.8215, 2.8215, 0.0], [0.0, 0.0, 3.889721], [2.8215, 2.8215, 3.889721], [2.8215, 0.0, 1.94486], [0.0, 2.8215, 1.94486], [2.8215, 0.0, 5.834581], [0.0, 2.8215, 5.834581]]}, "structure_after_relaxing_A": {"symbols": ["O", "O", "O", "O", "O", "O", "O", "O", "O", "O", "O", "O", "Ta", "Ta", "Ta", "Ta", "Ag", "Ag", "Ag", "Ag"], "cell": [[5.643, 0.0, 0.0], [0.0, 5.643, 0.0], [0.0, 0.0, 7.782362]], "positions": [[1.409591, 1.411887, 7.533563], [4.231091, 1.409613, 0.248798], [1.411909, 4.233387, 7.533563], [4.233409, 4.231113, 0.248798], [0.363948, 0.000222, 1.94559], [2.457552, 2.821722, 1.94559], [1.409591, 1.411887, 4.139979], [4.231091, 1.409613, 3.642383], [1.411909, 4.233387, 4.139979], [4.233409, 4.231113, 3.642383], [5.279052, -0.000222, 5.836771], [3.185448, 2.821278, 5.836771], [0.0, 0.0, 0.0], [2.8215, 2.8215, 0.0], [-0.0, 0.0, 3.891181], [2.8215, 2.8215, 3.891181], [2.840361, -0.000114, 1.94559], [-0.018861, 2.821386, 1.94559], [2.802639, 0.000114, 5.836771], [0.018861, 2.821614, 5.836771]]}}, {"material": "KTaO₃", "is_an_ordered_model_of_an_alloy": false, "strains_along_the_cell_vectors_in_the_plane_percent": [0.0, 0.0], "principal_strains_in_the_plane_percent": [0.0, 0.0], "strain_along_the_growth_percent": -0.0, "mean_bonds_A": {"Ta–O": 1.995}, "mean_B_O_B_angles_degrees": {"in the plane": 180.0, "across the plane": 180.0}, "electronic_permittivity_r2scan": 4.91, "share_of_exact_exchange": 0.204, "orbitals_of_the_edges_r2scan": {"valence": {"O 2p": 1.0}, "conduction": {"Ta 5d": 1.0}}, "gap_eV": {"r²SCAN": 2.626, "HSE06": 3.579, "dielectric-dependent hybrid": 3.922, "that hybrid with spin–orbit coupling": 3.775}, "structure_before_relaxing_A": {"symbols": ["O", "O", "O", "O", "O", "O", "O", "O", "O", "O", "O", "O", "Ta", "Ta", "Ta", "Ta", "K", "K", "K", "K"], "cell": [[5.643, 0.0, 0.0], [0.0, 5.643, 0.0], [0.0, 0.0, 7.98]], "positions": [[1.269675, 1.551825, -0.19951], [4.091175, 1.269675, 0.19951], [1.551825, 4.373325, -0.19951], [4.373325, 4.091175, 0.19951], [0.282136, 0.0, 1.995], [2.539364, 2.8215, 1.995], [1.269675, 1.551825, 4.18951], [4.091175, 1.269675, 3.79049], [1.551825, 4.373325, 4.18951], [4.373325, 4.091175, 3.79049], [-0.282136, 0.0, 5.985], [3.103636, 2.8215, 5.985], [0.0, 0.0, 0.0], [2.8215, 2.8215, 0.0], [0.0, 0.0, 3.99], [2.8215, 2.8215, 3.99], [2.8215, 0.0, 1.995], [0.0, 2.8215, 1.995], [2.8215, 0.0, 5.985], [0.0, 2.8215, 5.985]]}, "structure_after_relaxing_A": {"symbols": ["O", "O", "O", "O", "O", "O", "O", "O", "O", "O", "O", "O", "Ta", "Ta", "Ta", "Ta", "K", "K", "K", "K"], "cell": [[5.643, 0.0, 0.0], [0.0, 5.643, 0.0], [0.0, 0.0, 7.979833]], "positions": [[1.410542, 1.410984, 7.979311], [4.232042, 1.410516, 0.000522], [1.410958, 4.232484, 7.979311], [4.232458, 4.232016, 0.000522], [0.000791, -5.2e-05, 1.994958], [2.820709, 2.821448, 1.994958], [1.410542, 1.410984, 3.990439], [4.232042, 1.410516, 3.989395], [1.410958, 4.232484, 3.990439], [4.232458, 4.232016, 3.989395], [5.642209, 5.2e-05, 5.984875], [2.822291, 2.821552, 5.984875], [0.0, -0.0, 0.0], [2.8215, 2.8215, 0.0], [0.0, -0.0, 3.989917], [2.8215, 2.8215, 3.989917], [2.821659, -0.000217, 1.994958], [-0.000159, 2.821283, 1.994958], [2.821341, 0.000217, 5.984875], [0.000159, 2.821717, 5.984875]]}}], "superlattice": {"thicknesses_A": {"AgTaO₃": 21.4, "KTaO₃": 25.9}, "atoms_held": [1, 3, 6, 8, 11, 14, 17, 20, 23, 26, 29, 31, 34, 36, 39, 42, 45, 48, 51, 53, 56, 59, 63, 66, 70, 73, 76, 79, 82, 85, 89, 92, 95, 98, 102, 105, 108, 111, 115, 118], "structure_before_relaxing_A": {"symbols": ["O", "O", "O", "O", "O", "O", "O", "O", "O", "O", "O", "O", "O", "O", "O", "O", "O", "O", "O", "O", "O", "O", "O", "O", "O", "O", "O", "O", "O", "O", "O", "O", "O", "Ta", "Ta", "Ta", "Ta", "Ta", "Ta", "Ta", "Ta", "Ta", "Ta", "Ta", "Ag", "Ag", "Ag", "Ag", "Ag", "Ag", "Ag", "Ag", "Ag", "Ag", "Ag", "O", "O", "O", "O", "O", "O", "O", "O", "O", "O", "O", "O", "O", "O", "O", "O", "O", "O", "O", "O", "O", "O", "O", "O", "O", "O", "O", "O", "O", "O", "O", "O", "O", "O", "O", "O", "O", "O", "O", "Ta", "Ta", "Ta", "Ta", "Ta", "Ta", "Ta", "Ta", "Ta", "Ta", "Ta", "Ta", "Ta", "K", "K", "K", "K", "K", "K", "K", "K", "K", "K", "K", "K", "K"], "cell": [[5.643, 0.0, 0.0], [0.0, 5.643, 0.0], [0.0, 0.0, 47.335953]], "positions": [[1.409591, 1.411887, 47.087154], [1.409591, 1.411887, 7.533563], [1.409591, 1.411887, 15.315925], [4.231091, 1.409613, 8.03116], [4.231091, 1.409613, 15.813522], [1.411909, 4.233387, 47.087154], [1.411909, 4.233387, 7.533563], [1.411909, 4.233387, 15.315925], [4.233409, 4.231113, 8.03116], [4.233409, 4.231113, 15.813522], [0.363948, 0.000222, 1.94559], [0.363948, 0.000222, 9.727952], [0.363948, 0.000222, 17.510314], [2.457552, 2.821722, 1.94559], [2.457552, 2.821722, 9.727952], [2.457552, 2.821722, 17.510314], [1.409591, 1.411887, 4.139979], [1.409591, 1.411887, 11.922341], [1.409591, 1.411887, 19.704703], [4.231091, 1.409613, 3.642383], [4.231091, 1.409613, 11.424745], [4.231091, 1.409613, 19.207107], [1.411909, 4.233387, 4.139979], [1.411909, 4.233387, 11.922341], [1.411909, 4.233387, 19.704703], [4.233409, 4.231113, 3.642383], [4.233409, 4.231113, 11.424745], [4.233409, 4.231113, 19.207107], [5.279052, 5.642778, 5.836771], [5.279052, 5.642778, 13.619133], [3.185448, 2.821278, 5.836771], [3.185448, 2.821278, 13.619133], [3.185448, 2.821278, 21.401495], [-0.0, -0.0, 0.0], [-0.0, -0.0, 7.782362], [-0.0, -0.0, 15.564724], [2.8215, 2.8215, 7.782362], [2.8215, 2.8215, 15.564724], [-0.0, -0.0, 3.891181], [-0.0, -0.0, 11.673543], [-0.0, -0.0, 19.455905], [2.8215, 2.8215, 3.891181], [2.8215, 2.8215, 11.673543], [2.8215, 2.8215, 19.455905], [2.840361, 5.642886, 1.94559], [2.840361, 5.642886, 9.727952], [2.840361, 5.642886, 17.510314], [5.624139, 2.821386, 1.94559], [5.624139, 2.821386, 9.727952], [5.624139, 2.821386, 17.510314], [2.802639, 0.000114, 5.836771], [2.802639, 0.000114, 13.619133], [0.018861, 2.821614, 5.836771], [0.018861, 2.821614, 13.619133], [0.018861, 2.821614, 21.401495], [1.410542, 1.410984, 23.395932], [1.410542, 1.410984, 31.375765], [1.410542, 1.410984, 39.355598], [4.232042, 1.410516, 23.396976], [4.232042, 1.410516, 31.376809], [4.232042, 1.410516, 39.356642], [4.232042, 1.410516, 0.000522], [1.410958, 4.232484, 23.395932], [1.410958, 4.232484, 31.375765], [1.410958, 4.232484, 39.355598], [4.232458, 4.232016, 23.396976], [4.232458, 4.232016, 31.376809], [4.232458, 4.232016, 39.356642], [4.232458, 4.232016, 0.000522], [0.000791, 5.642948, 25.391412], [0.000791, 5.642948, 33.371245], [0.000791, 5.642948, 41.351078], [2.820709, 2.821448, 25.391412], [2.820709, 2.821448, 33.371245], [2.820709, 2.821448, 41.351078], [1.410542, 1.410984, 27.386893], [1.410542, 1.410984, 35.366726], [1.410542, 1.410984, 43.346559], [4.232042, 1.410516, 27.385849], [4.232042, 1.410516, 35.365682], [4.232042, 1.410516, 43.345515], [1.410958, 4.232484, 27.386893], [1.410958, 4.232484, 35.366726], [1.410958, 4.232484, 43.346559], [4.232458, 4.232016, 27.385849], [4.232458, 4.232016, 35.365682], [4.232458, 4.232016, 43.345515], [5.642209, 5.2e-05, 21.401496], [5.642209, 5.2e-05, 29.381329], [5.642209, 5.2e-05, 37.361162], [5.642209, 5.2e-05, 45.340995], [2.822291, 2.821552, 29.381329], [2.822291, 2.821552, 37.361162], [2.822291, 2.821552, 45.340995], [-0.0, -0.0, 23.396454], [-0.0, -0.0, 31.376287], [-0.0, -0.0, 39.35612], [2.8215, 2.8215, 23.396454], [2.8215, 2.8215, 31.376287], [2.8215, 2.8215, 39.35612], [2.8215, 2.8215, -0.0], [-0.0, -0.0, 27.386371], [-0.0, -0.0, 35.366204], [-0.0, -0.0, 43.346037], [2.8215, 2.8215, 27.386371], [2.8215, 2.8215, 35.366204], [2.8215, 2.8215, 43.346037], [2.821659, 5.642783, 25.391412], [2.821659, 5.642783, 33.371245], [2.821659, 5.642783, 41.351078], [5.642841, 2.821283, 25.391412], [5.642841, 2.821283, 33.371245], [5.642841, 2.821283, 41.351078], [2.821341, 0.000217, 21.401496], [2.821341, 0.000217, 29.381329], [2.821341, 0.000217, 37.361162], [2.821341, 0.000217, 45.340995], [0.000159, 2.821717, 29.381329], [0.000159, 2.821717, 37.361162], [0.000159, 2.821717, 45.340995]]}, "structure_after_relaxing_A": {"symbols": ["O", "O", "O", "O", "O", "O", "O", "O", "O", "O", "O", "O", "O", "O", "O", "O", "O", "O", "O", "O", "O", "O", "O", "O", "O", "O", "O", "O", "O", "O", "O", "O", "O", "Ta", "Ta", "Ta", "Ta", "Ta", "Ta", "Ta", "Ta", "Ta", "Ta", "Ta", "Ag", "Ag", "Ag", "Ag", "Ag", "Ag", "Ag", "Ag", "Ag", "Ag", "Ag", "O", "O", "O", "O", "O", "O", "O", "O", "O", "O", "O", "O", "O", "O", "O", "O", "O", "O", "O", "O", "O", "O", "O", "O", "O", "O", "O", "O", "O", "O", "O", "O", "O", "O", "O", "O", "O", "O", "O", "Ta", "Ta", "Ta", "Ta", "Ta", "Ta", "Ta", "Ta", "Ta", "Ta", "Ta", "Ta", "Ta", "K", "K", "K", "K", "K", "K", "K", "K", "K", "K", "K", "K", "K"], "cell": [[5.643, 0.0, 0.0], [0.0, 5.643, 0.0], [0.0, 0.0, 47.335953]], "positions": [[1.4114, 1.391875, 47.210137], [1.409591, 1.411887, 7.533563], [1.424915, 1.391623, 15.326358], [4.231091, 1.409613, 8.03116], [4.247904, 1.431663, 15.804537], [1.410235, 4.213301, 47.210091], [1.411909, 4.233387, 7.533563], [1.386012, 4.213596, 15.328921], [4.233409, 4.231113, 8.03116], [4.206085, 4.253753, 15.80412], [0.25565, -0.024416, 1.943439], [0.363948, 0.000222, 9.727952], [0.307158, -0.000508, 17.510216], [2.566585, 2.79723, 1.943488], [2.457552, 2.821722, 9.727952], [2.500129, 2.816574, 17.504803], [1.499865, 1.323318, 4.102781], [1.409591, 1.411887, 11.922341], [1.359779, 1.430226, 19.624845], [4.329883, 1.506849, 3.675593], [4.231091, 1.409613, 11.424745], [4.183378, 1.395751, 19.310568], [1.322927, 4.144956, 4.10288], [1.411909, 4.233387, 11.922341], [1.358441, 4.213737, 19.62216], [4.135878, 4.32825, 3.675699], [4.233409, 4.231113, 11.424745], [4.180194, 4.252849, 19.309032], [5.293513, 5.652788, 5.840226], [5.279052, 5.642778, 13.619133], [3.171628, 2.831109, 5.840297], [3.185448, 2.821278, 13.619133], [2.977927, 2.82248, 21.432235], [0.02056, -0.019744, -0.014718], [0.0, 0.0, 7.782362], [-0.007775, 0.000549, 15.563146], [2.8215, 2.8215, 7.782362], [2.819368, 2.82155, 15.56234], [-0.006129, 0.002123, 3.893662], [0.0, 0.0, 11.673543], [-0.021087, 0.001262, 19.458187], [2.828872, 2.823605, 3.893662], [2.8215, 2.8215, 11.673543], [2.765952, 2.822187, 19.460539], [2.837136, 5.644955, 1.923301], [2.840361, 5.642886, 9.727952], [2.824268, 5.646673, 17.506769], [5.628169, 2.823568, 1.923133], [5.624139, 2.821386, 9.727952], [5.596359, 2.827645, 17.538504], [2.801058, -0.011154, 5.839334], [2.802639, 0.000114, 13.619133], [0.02102, 2.810461, 5.839049], [0.018861, 2.821614, 13.619133], [-0.021092, 2.821777, 21.452163], [1.398862, 1.415998, 23.361653], [1.410542, 1.410984, 31.375765], [1.410717, 1.407217, 39.349189], [4.218178, 1.40331, 23.467043], [4.232042, 1.410516, 31.376809], [4.232264, 1.407195, 39.356669], [4.23266, 1.392771, 0.078225], [1.398294, 4.225527, 23.361776], [1.410958, 4.232484, 31.375765], [1.41078, 4.228717, 39.349185], [4.21819, 4.238764, 23.467118], [4.232458, 4.232016, 31.376809], [4.232232, 4.228695, 39.35667], [4.232003, 4.214319, 0.078112], [0.029331, 5.642684, 25.402847], [0.000791, 5.642948, 33.371245], [0.012229, 5.635648, 41.345121], [2.788366, 2.821143, 25.401211], [2.820709, 2.821448, 33.371245], [2.80929, 2.814152, 41.345122], [1.408258, 1.410864, 27.403754], [1.410542, 1.410984, 35.366726], [1.411078, 1.399316, 43.358059], [4.229592, 1.410449, 27.383062], [4.232042, 1.410516, 35.365682], [4.232527, 1.399856, 43.316794], [1.408173, 4.231542, 27.403703], [1.410958, 4.232484, 35.366726], [1.410523, 4.220833, 43.358082], [4.229503, 4.232133, 27.383018], [4.232458, 4.232016, 35.365682], [4.232057, 4.221353, 43.31682], [5.516837, -0.0003, 21.434779], [5.636986, -0.000249, 29.385251], [5.642209, 5.2e-05, 37.361162], [5.58268, -0.014655, 45.328959], [2.825647, 2.821274, 29.384984], [2.822291, 2.821552, 37.361162], [2.881981, 2.806783, 45.328957], [-0.022813, -0.000483, 23.409843], [0.0, 0.0, 31.376287], [0.000781, -0.003489, 39.352903], [2.817806, 2.821144, 23.410136], [2.8215, 2.8215, 31.376287], [2.820708, 2.818011, 39.352905], [2.801098, 2.801766, -0.014718], [-0.001005, -0.000236, 27.393165], [0.0, 0.0, 35.366204], [-0.003189, -0.011082, 43.337284], [2.816882, 2.821249, 27.393842], [2.8215, 2.8215, 35.366204], [2.824785, 2.810411, 43.337288], [2.811495, 5.64255, 25.406377], [2.821659, 5.642783, 33.371245], [2.820569, 5.635663, 41.344726], [5.639227, 2.821151, 25.398741], [5.642841, 2.821283, 33.371245], [5.64397, 2.814172, 41.344732], [2.804247, -0.000213, 21.437393], [2.820939, -0.000118, 29.385605], [2.821341, 0.000217, 37.361162], [2.828437, -0.015275, 45.326011], [-0.002055, 2.821396, 29.38525], [0.000159, 2.821717, 37.361162], [-0.006786, 2.806234, 45.325922]]}}, "run_times": ["r²SCAN relaxation of a strained layer in the DFT code, 4 runs (20 atoms): 20 to 54 s each on 16 vCPUs (AMD EPYC, Intel Xeon).", "r²SCAN bands and permittivity of a strained layer in the DFT code, 2 runs (20 atoms): 50 to 142 s each on 16 vCPUs (AMD EPYC, Intel Xeon).", "r²SCAN, HSE06, dielectric-dependent hybrid and spin–orbit levels of a strained layer in the DFT code, 2 runs (20 atoms): 100 to 105 s each on 16 vCPUs (AMD EPYC).", "r²SCAN relaxation of the superlattice (120 atoms): 276 s on 16 vCPUs (Intel Xeon)."]}